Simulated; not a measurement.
{"formula": "MnNi5Al4", "space_group": "P4/mmm", "property": "relaxed structure and formation energy", "method": {"name": "r²SCAN", "program": "dft", "known_error": "On magnetic metals in our tests, it missed measured formation enthalpies by 0.08 eV per atom and volumes by 2% on average. Its competing phases and elements may have used any of our builds. Put on one zero, their energies agreed within 0.13 meV per atom in nine of ten, but about one magnetic run in fifty ended in another state."}, "notes": ["A learned potential took the relaxation's first steps, and DFT finished it. No distortion of lower symmetry was looked for, except any that an order of spins or orbitals brings, so the crystal may be unstable against one.", "The hull is built from a list of measured and predicted phases of these elements, in the same method. Most of those were relaxed by a learned potential and then loosely by DFT, which in a few left the potential's cell as it was.", "In our tests the cohesive energies of 22 transition metals missed by 0.4 eV per atom on average, and a compound carries its elements' errors in proportion.", "The states at the Fermi level are averaged over about 0.1 eV.", "A label such as Ni1 counts that element's sites, in the structure's order.", "The formation energy is relative to antiferromagnetic δ-Mn (lower in r²SCAN than its usual form), ferromagnetic fcc Ni and fcc Al.", "Our list of phases has no other structure of this formula, so none was compared.", "r²SCAN can give a metal moments that are too large, or that the real one lacks, and can choose the wrong order."], "caution": "Some of these results are doubtful; see the notes after them.", "structure": {"cell": {"a": 2.87, "c": 14.404}, "sites": [["Mn", "1a", 0, 0, 0], ["Ni", "1d", 0.5, 0.5, 0.5], ["Ni", "2h", 0.5, 0.5, 0.1042], ["Ni", "2h", 0.5, 0.5, 0.3021], ["Al", "2g", 0, 0, 0.2025], ["Al", "2g", 0, 0, 0.401]], "relaxed_in": "r²SCAN", "before_relaxation": {"source": "a calculated one from the Alexandria database", "space_group": "P4/mmm", "cell": {"a": 2.908, "c": 14.377}, "sites": [["Mn", "1a", 0, 0, 0], ["Ni", "1d", 0.5, 0.5, 0.5], ["Ni", "2h", 0.5, 0.5, 0.1022], ["Ni", "2h", 0.5, 0.5, 0.3011], ["Al", "2g", 0, 0, 0.2007], ["Al", "2g", 0, 0, 0.4006]]}}, "values": {"formation_energy_eV_per_atom": -0.589, "energy_above_hull_meV_per_atom": 19, "cohesive_energy_eV_per_atom": 4.67, "band_gap_eV": 0.0, "states_at_fermi_level_per_eV_per_atom": 0.45, "unenhanced_sommerfeld_coefficient_mJ_per_K2_per_mol_of_atoms": 1.07, "density_g_per_cm3": 6.39, "volume_Å3_per_atom": 11.87, "magnetic_order": "ferromagnetic", "kind_of_order_is_decided_in_this_method": false, "net_moment_μB_per_formula_unit": 4.78, "dimensions_of_bonding": 3, "is_polar": false, "nearest_neighbours_Å": {"Ni–Al": 2.47, "Mn–Ni": 2.52}, "neighbours": {"Mn": "8 Ni at 2.52 Å, 4 Mn at 2.87 Å and 2 Al at 2.92 Å", "Ni1": "8 Al at 2.48 Å and 6 Ni (2 at 2.85 and 4 at 2.87 Å)", "Ni2": "4 Al at 2.47 Å, 4 Mn at 2.52 Å and 5 Ni (1 at 2.85 and 4 at 2.87 Å)", "Ni3": "8 Al (4 at 2.48 and 4 at 2.49 Å) and 6 Ni (2 at 2.85 and 4 at 2.87 Å)", "Al1": "8 Ni (4 at 2.47 and 4 at 2.49 Å), 5 Al (1 at 2.86 and 4 at 2.87 Å) and 1 Mn at 2.92 Å", "Al2": "8 Ni at 2.48 Å and 6 Al (1 at 2.85, 1 at 2.86 and 4 at 2.87 Å)"}, "lowest_mixture_of_other_formulas": [{"formula": "NiAl", "space_group": "Pm-3m", "share_of_atoms": 0.6, "formation_energy_eV_per_atom": -0.676, "structure_is_from": "the Materials Project"}, {"formula": "Ni2MnAl", "space_group": "I4/mmm", "share_of_atoms": 0.4, "formation_energy_eV_per_atom": -0.505, "structure_is_by_analogy": true}], "energy_above_that_mixture_meV_per_atom": 19}, "notes_on_the_results": {"notes": ["The relaxed crystal is itself among the listed phases, one from Alexandria.", "The magnetic order is undecided, since the lowest states are too close to rank with confidence."]}, "run_times": {"relaxation_and_ground_state": ["The learned potential PET-OMat, first guess at the structure, which DFT may not use (10 atoms): 10 s on 4 vCPUs (AMD EPYC).", "r²SCAN single point, 5 runs (10 atoms, spin-polarised): from 11 s (72 k-points) to 18 s (400 k-points, light settings) on 4 vCPUs (AMD EPYC), summing to 78 s.", "r²SCAN single point, 14 runs (spin-polarised): from 8 s (20 atoms, 200 k-points, light settings) to 64 s (40 atoms, 288 k-points) on 16 vCPUs (AMD EPYC), summing to 5.7 min.", "r²SCAN relaxation, 3 runs (spin-polarised): from 6 s (10 atoms, 324 k-points, 5 steps) to 32 s (20 atoms, 392 k-points, 5 steps) on 16 vCPUs (AMD EPYC), summing to 64 s.", "r²SCAN single point with band energies (10 atoms, 1,152 k-points, bands at 198 k-points, spin-polarised): 19 s on 16 vCPUs (AMD EPYC).", "Together these used 2.0 vCPU-hours."]}}